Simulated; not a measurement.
{"formula": "Ta5Cr", "space_group": "C2/m", "property": "orbital make-up of the electronic states", "method": {"name": "r²SCAN, with Löwdin's projections of the states", "program": "our DFT code", "known_error": "In our tests on 61 crystals, our DFT code and VASP agreed within 0.05 eV on a centre and 1 point on a share nine times in ten, but another choice of orbitals often changes a share by 10 to 60% of itself, and typically moves a centre by 0.1 eV, or by 0.3 for an early metal's d and 0.7 for a metal's p."}, "notes": ["Our DFT code projects the states on free atoms' orbitals, made orthogonal by Löwdin's method, and our own script averages over energy, so counts and shares are approximate.", "A shell's centre is the mean energy of the middle 80% of its filled states, over all its element's atoms, and its marks are the means around their 10% and 90% points. Its count includes its share of the bonds, so a formally empty shell has one too.", "Energies are from the Fermi level, and states are counted down to −17 eV. A shell may have gaps between its marks, so its centre is a mean and needn't be a level. Weight in a distant band can pull a mark far out, and the centre too.", "Densities of states are of both spins, and are converged to about 5%, except beside narrow peaks and in dips. Those at the Fermi level are averaged over about 0.1 eV, so beside a steep edge they take in its tail.", "The rest of the states lies in shells that aren't named, such as most elements' outer s, or in no orbital, as between the atoms. Most metals' empty p shells aren't projected on, so their neighbours' counts and shares take in part of that weight.", "These states are calculated without spin–orbit coupling, which would split Ta 5d.", "The remaining notes are on the crystal's structure and ground state.", "r²SCAN puts the magnetic metals Cr, Fe and Co too low in energy beside many of their compounds, so one that has been made can seem unstable, most of all where that element is among its competing phases."], "caution": "The crystal's structure or ground state is in some doubt; see the notes after the results.", "values": {"filled_shells": {"Ta 5d": {"electrons_per_atom": 4.0, "centre_eV": -1.88, "lower_mark_eV": -3.9, "upper_mark_eV": -0.4}, "Cr 3d": {"electrons_per_atom": 5.2, "centre_eV": -1.36, "lower_mark_eV": -3.2, "upper_mark_eV": -0.3}}, "states_at_the_fermi_level_per_eV_per_atom": 1.1, "mean_states_per_eV_per_atom_in_ranges_from_the_fermi_level": {"−1.5 to 0 eV": 1.49, "−0.3 to 0 eV": 1.31, "0 to 0.3 eV": 0.97, "0 to 1.5 eV": 0.55}, "shares_at_the_fermi_level_percent": {"Ta 5d": 68, "Cr 3d": 17, "the rest": 15}, "states_at_the_fermi_level_per_eV_per_atom_of_its_element": {"Ta 5d": 0.9, "Cr 3d": 1.11}}, "structure": {"cell": {"a": 10.291, "b": 3.207, "c": 6.517, "beta": 108.35}, "sites": [["Ta", "2a", 0, 0, 0], ["Ta", "4i", 0.3372, 0, 0.1804], ["Ta", "4i", 0.3432, 0, 0.6587], ["Cr", "2c", 0, 0, 0.5]], "relaxed_in": "r²SCAN", "starting_structure": "a calculated one from the Alexandria database"}, "ground_state": {"method": "r²SCAN", "program": "our DFT code", "energy_above_hull_meV_per_atom": 78, "magnetic_order": "antiferromagnetic", "kind_of_order_is_decided_in_this_method": false}, "notes_on_the_results": {"notes": ["Within 1.5 eV of the Fermi level the density of states, per eV and atom and averaged over about 0.1 eV, is highest (1.78) at the lower end of that range. Within 1.5 eV of the Fermi level it is lowest (0.28) at +1.05 eV.", "The remaining notes are on the crystal's structure and ground state.", "The magnetic order is undecided, since the lowest states are too close to rank with confidence. DFT often gives a metal weak moments that the real one lacks, so this one's may not be real."]}, "run_times": {"this_property": ["Our DFT code, r²SCAN single point with density of states (12 atoms, 12×12×12 k-mesh, 22×22×22 k-mesh for the density of states, spin-polarised): 9.7 min on 16 vCPUs (Intel Xeon)."]}}